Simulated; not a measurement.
{"formula": "Ru6Cu3Sb8", "space_group": "P-3m1", "property": "plasma frequency and Fermi velocity", "method": {"name": "r²SCAN", "program": "The DFT code and BoltzTraP2 26.3.1", "known_error": "In our tests on 28 metals, its plasma frequencies missed the measured ones by 13% in the median and were mostly too high, most of all in the magnets Fe and FeSn, at 1.7 and 2.6 times the measured."}, "notes": ["BoltzTraP2 interpolated the bands from 202 irreducible k-points. The sums over the Fermi surface are at 300 K, without spin–orbit coupling. The plasma frequency is Drude's, unscreened. All electrons are taken to have one mean free path λ, which isn't calculated. Correlations that make electrons heavier are left out.", "These are the figures of the magnetic order that is given, and can change much with that order."], "caution": "The crystal's structure or ground state is in some doubt; see the notes after the results.", "structure": {"cell": {"a": 8.238, "c": 5.406}, "sites": [["Ru", "1a", 0, 0, 0], ["Ru", "2d", "1/3", "2/3", 0.1951], ["Ru", "3f", 0.5, 0, 0.5], ["Cu", "3e", 0.5, 0, 0], ["Sb", "2d", "1/3", "2/3", 0.7233], ["Sb", "6i", 0.154, 0.846, 0.2746]], "relaxed_in": "r²SCAN", "starting_structure": "a calculated one from the Open Quantum Materials Database"}, "values": {"plasma_frequency_eV": 1.38, "rms_fermi_velocity_1e5_m_per_s": 1.65, "resistivity_times_mean_free_path_1e-16_ohm_m2": 48.8, "lowest_plasma_frequency_eV": 1.07, "highest_plasma_frequency_eV": 1.84, "resistivity_times_mean_free_path_along_best_axis_1e-16_ohm_m2": 26.2, "resistivity_times_mean_free_path_along_worst_axis_1e-16_ohm_m2": 86.0, "spin_polarisation_of_current_percent": 21}, "ground_state": {"method": "r²SCAN", "program": "dft", "energy_above_hull_meV_per_atom": 31, "magnetic_order": "ferromagnetic", "kind_of_order_is_decided_in_this_method": false}, "notes_on_the_results": {"notes": ["The plasma frequency is 1.07 eV in the ab plane and 1.84 along c, with a root mean square of 1.38.", "The resistivity times λ is 86.0 × 10⁻¹⁶ Ω m² in the ab plane and 26.2 along c, with a harmonic mean of 48.8.", "The mean plasma frequency is 1.07 eV for the majority spin and 0.86 eV for the minority spin, which add in squares. In these sums the two spins have 0.34 and 0.16 states per eV and atom, with root-mean-square velocities of 1.55 and 1.83 × 10⁵ m/s. With one relaxation time, the current's spin polarisation is 21%, in favour of the majority spin.", "The remaining notes are on the crystal's structure and ground state.", "The magnetic order is undecided, since the lowest states are too close to rank with confidence. DFT often gives a metal weak moments that the real one lacks, so this one's may not be real."]}, "run_times": {"this_property": ["r²SCAN single point with band energies, 5 runs (17 atoms, 288 k-points, spin-polarised): from 29 s (bands at 31 k-points) to 2.9 min (bands at 320 k-points) on 16 vCPUs, summing to 6.8 min.", "BoltzTraP2, band interpolation and Boltzmann transport, 3 runs (17 atoms): from 3 s (6 bands, 95 irreducible k-points) to 4 s (7 bands, 202 irreducible k-points) on 4 vCPUs (AMD EPYC), summing to 11 s.", "Together these used 1.8 vCPU-hours."]}}